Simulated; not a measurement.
{"formula": "LaInS3", "space_group": "P2_1/m", "property": "refractive index and optical absorption", "method": {"name": "r²SCAN by independent particles, moved to HSE06's gap, without excitons, local fields, phonons or spin–orbit coupling", "program": "dft", "known_error": "In our tests on 54 crystals with direct gaps over 1.2 eV, it missed the refractive index measured below the gap by 3% on average, while Abbe numbers were about a quarter too high, and absorption near the edge was often only half the measured."}, "notes": ["r²SCAN misplaces the f levels of La, so the transitions from or to them are unreliable.", "The onsets share the error of HSE06's gap. In our tests on 150 semiconductors to which it gave 1 to 4 eV, HSE06 missed the measured gap by 0.3 eV on average, and was up to about 1 eV too narrow in ionic ones.", "Coordinates of k are in the reciprocal axes of the conventional cell.", "The remaining notes are on the crystal's structure and ground state.", "The gap in r²SCAN is typically 20 to 30% too narrow, by our tests."], "values": {"refractive_index_at_long_wavelengths": 2.62, "electronic_permittivity": 6.86, "refractive_index_at_589_nm": 2.84, "refractive_index_at_589_nm_by_polarisation": {"at 18° from a": 2.76, "along b": 2.86, "at 10° from c": 2.91}, "birefringence_at_long_wavelengths": 0.092, "birefringence_at_589_nm": 0.142, "abbe_number": null, "onset_of_direct_absorption_at_1_per_μm_eV": 2.36, "onset_above_band_gap_eV": 0.34, "onset_of_direct_absorption_at_10_per_μm_eV": 3.3, "direct_absorption_at_589_nm_per_μm": 0, "efficiency_of_an_ideal_solar_cell_0.5_μm_thick_by_direct_absorption_percent": 12.1}, "structure": {"cell": {"a": 7.648, "b": 4.003, "c": 7.898, "beta": 97.38}, "sites": [["La", "2e", 0.1285, 0.25, 0.2785], ["In", "2e", 0.6527, 0.25, 0.1601], ["S", "2e", 0.1227, 0.25, 0.8929], ["S", "2e", 0.5843, 0.25, 0.8311], ["S", "2e", 0.7988, 0.25, 0.4629]], "relaxed_in": "r²SCAN", "starting_structure": "a calculated one from the Alexandria database"}, "ground_state": {"method": "r²SCAN", "program": "dft", "energy_above_hull_meV_per_atom": 45, "magnetic_order": "none"}, "notes_on_the_results": {"notes": ["Every transition is moved up by 0.48 eV, which makes the least direct gap 2.35 eV, as in HSE06. The band gap in HSE06 is 2.01 eV, and without phonons nothing is absorbed between the two.", "The transition across r²SCAN's least direct gap, at a point near k = (0.43, 0.03, 0.37), is weak: its Kane energy 2|p|²/m is 0.22 eV, as a mean over polarisations. The first transition at that point whose mean Kane energy is 1 eV or more lies 1.65 eV higher.", "Some polarisation reaches 1 per μm at 2.35 eV, and at 2.76 eV all of them do, a spread of 0.41 eV. The first polarisation lies at 40° from a and the last at 40° from a, 81° apart.", "Up to 9 eV, the mean ε₂, smoothed by 0.1 eV, has a peak of 12 at 6.1 eV.", "The mean index rises by 0.1949 from 656 to 486 nm, for an Abbe number of 9.5, which doesn't count, since the crystal absorbs at or near those wavelengths.", "Sunlight (AM1.5G) offers 14.3 mA/cm² above the band gap of 2.01 eV, of which a film 500 nm thick on a mirror, with no reflection at its front, absorbs 7.8 by direct transitions. With only the radiative loss of a perfect absorber with that gap, a film's efficiency would be 12.1%. With so indirect a gap a real film also absorbs with a phonon's help, as silicon does, and could be far more efficient.", "The remaining notes are on the crystal's structure and ground state.", "Another structure of this formula, one from OQMD in space group Pnma, lies 25 meV per atom below the crystal."]}, "run_times": {"this_property": ["HSE06 single point with band energies (10 atoms, 48 k-points, bands at 5 k-points): 19 s on 16 vCPUs (AMD EPYC).", "r²SCAN single point with independent-particle optics (10 atoms, 72 k-points, 36-point k-mesh for the optics, 111 bands, k·p interpolation between the k-points): 45 s on 4 vCPUs (AMD EPYC).", "r²SCAN single point with independent-particle optics (10 atoms, 72 k-points, 1 k-point for the optics, 42 empty bands): 15 s on 4 vCPUs (AMD EPYC).", "Together these used 9.1 vCPU-minutes."]}}